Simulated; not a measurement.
{"material": "amorphous As₂₇Si₂₃Se₅₀", "family": "infrared chalcogenide glasses", "design": {"base": "Se", "second": "As", "second_percent": 27, "third": "Si", "third_percent": 23, "fourth": null, "fourth_percent": 0}, "nominal_atomic_percent": {"As": 27.0, "Se": 50.0, "Si": 23.0}, "method": "One cell of this glass, which learned potentials quenched from the melt and DFT then relaxed. One cell's values scatter about the glass's. The melts were cooled under a load, which was chosen to bring six trial glasses near their measured densities. So fast a quench leaves more disorder than a real glass has, and the composition may really crystallise or unmix. VASP then calculated the cells in r²SCAN+rVV10 at one k-point, without spin. A cell counts as relaxed if no force is over 0.15 eV/Å. A learned potential proposes how the ions follow a strain or a field, and directions in which it slides are pinned. That can leave one cell's modulus a fifth too high. The moduli are Voigt's averages, an upper bound. Neighbours are counted within 0.4 Å of the sum of their covalent radii but not across four-membered rings, and their means are over the atoms. The mean bond length averages each kind of bond's median. The formation energy is from the elements' crystals and molecules, whose runs had their own cutoff and k-meshes, with no correction. The electrons' responses are plain r²SCAN's. The spectrum is of independent electrons on a finer mesh, with the empty bands raised by HSE06's shift. Tauc's line is fitted where α is 100,000 to 400,000 per cm. The index is at 1550 nm, from that spectrum alone. The index leaves out the defects' absorption, below the Tauc gap or under 0.25 eV in r²SCAN. A nearly gapless cell's index can be a fifth from the others'.", "check_against_measurements": {"summary": "Against measurements on chalcogenide films and glasses, this method's mean error, and its root-mean-square error in a change, were: density 3% low and 4% (32 cases, and 1 with no value); Young's modulus 14% low and 20% (32 cases); index 7% high and 11% (18 cases); dielectric constant κ 4% high and 24% (8 cases, and 2 with no value); Tauc gap 22% low and 29% (27 cases). Over amorphous materials of all sorts, they were 1% high and 2% for 50 bond lengths, and 1% high and 13% for 53 coordination numbers. Between like materials the Tauc gap did no better than predicting no change. There were too few cases to judge dielectric constant κ. No formation energy or thermal conductivity was compared.", "properties": {"density": {"bar": "met", "least_change_taken_as_resolved": "10%"}, "Young's modulus": {"bar": "missed, with an error in a change of 20%, against a bar of 13% and 44% for predicting no change", "least_change_taken_as_resolved": "22%"}, "refractive index": {"bar": "missed, with an error in a change of 11%, against a bar of 3.5% and 22% for predicting no change", "least_change_taken_as_resolved": "13%"}, "mean bond length": {"bar": "missed, with an error in a change of 2.7% among films, against a bar of 2% and 22% for predicting no change", "least_change_taken_as_resolved": "4%"}, "mean coordination number": {"bar": "missed, with an error in a change of 13% (15% among films), against a bar of 10% and 69% for predicting no change", "least_change_taken_as_resolved": "17%"}}, "failed": {"Tauc gap, between like materials": "an error in a change of 29%, against a bar of 9% and 24% for predicting no change"}}, "atoms_in_the_cell": {"As": 26, "Se": 49, "Si": 23}, "density_g_per_cm3": 3.611, "youngs_modulus_gpa": 12.231, "mean_coordination": 2.735, "mean_bond_length_angstrom": 2.362, "formation_energy_ev_per_atom": -0.23, "bulk_modulus_gpa": 10.797, "shear_modulus_gpa": 4.664, "failures": [], "structure_from_the_learned_potential": {"cubic_cell_side_angstrom": 14.37, "positions_angstrom": {"As": [[0.157, 1.152, 4.102], [3.718, 4.69, 3.937], [10.201, 13.614, 13.375], [11.749, 12.622, 0.722], [5.641, 3.072, 4.026], [10.45, 13.645, 9.753], [2.705, 2.888, 2.51], [8.782, 0.823, 2.196], [11.983, 11.693, 9.261], [8.329, 12.976, 1.259], [11.896, 8.812, 13.742], [3.686, 11.119, 5.619], [10.276, 1.389, 0.295], [12.191, 0.532, 1.628], [10.205, 12.147, 2.67], [4.932, 11.737, 11.909], [2.33, 3.916, 5.864], [10.73, 0.05, 3.591], [5.695, 0.774, 11.39], [3.809, 11.062, 14.035], [6.698, 13.311, 12.759], [4.823, 2.349, 13.137], [2.498, 1.739, 4.698], [6.661, 5.847, 9.487], [11.867, 0.052, 11.683], [0.24, 3.221, 2.628]], "Se": [[10.783, 8.02, 11.726], [14.002, 5.737, 11.536], [4.083, 13.365, 4.9], [7.315, 0.339, 6.098], [11.185, 0.882, 8.09], [3.272, 14.217, 14.188], [13.937, 13.046, 9.075], [0.191, 12.16, 12.894], [2.835, 5.472, 14.244], [9.008, 4.237, 5.73], [0.494, 9.449, 7.071], [6.054, 12.68, 2.105], [9.892, 9.959, 0.124], [8.019, 6.724, 14.182], [0.046, 2.784, 13.363], [5.352, 8.993, 8.926], [7.164, 9.27, 11.931], [10.933, 2.271, 11.524], [6.259, 1.807, 0.633], [3.549, 7.227, 11.29], [2.053, 10.46, 10.472], [11.135, 4.608, 8.926], [4.997, 12.451, 8.384], [11.117, 4.892, 13.827], [7.709, 3.684, 9.369], [5.892, 4.432, 12.416], [11.741, 7.229, 6.542], [12.825, 3.675, 5.714], [13.958, 6.128, 0.961], [4.393, 1.57, 7.625], [5.829, 5.778, 7.202], [7.156, 6.813, 3.562], [1.004, 13.851, 2.494], [10.756, 7.176, 2.655], [0.971, 8.654, 13.684], [0.822, 12.745, 6.048], [8.718, 4.082, 2.088], [8.694, 7.162, 9.185], [4.57, 8.813, 0.218], [2.164, 14.34, 10.544], [2.764, 3.616, 10.758], [11.553, 11.504, 6.859], [0.379, 6.804, 4.315], [2.685, 10.57, 3.463], [0.31, 5.976, 8.001], [14.2, 2.438, 9.477], [6.019, 10.293, 5.398], [8.354, 10.748, 8.436], [13.356, 10.811, 3.773]], "Si": [[0.942, 12.432, 10.745], [7.534, 4.572, 3.984], [5.233, 14.013, 6.75], [0.352, 4.497, 4.665], [5.527, 14.03, 0.335], [13.62, 11.073, 6.031], [14.006, 7.459, 6.393], [11.905, 2.529, 9.497], [0.955, 12.035, 3.871], [13.387, 4.813, 13.543], [12.609, 5.263, 7.35], [8.993, 8.473, 13.038], [7.259, 4.006, 7.179], [8.738, 6.366, 1.964], [6.082, 2.292, 6.247], [0.523, 3.667, 11.286], [7.515, 9.02, 9.687], [6.219, 10.652, 7.621], [1.814, 10.537, 12.769], [3.859, 13.819, 11.963], [11.77, 6.742, 0.656], [3.756, 5.142, 12.169], [3.005, 7.619, 13.488]]}}, "structure_relaxed_by_dft": {"cubic_cell_side_angstrom": 14.377, "positions_angstrom": {"As": [[0.114, 1.198, 4.125], [3.685, 4.746, 3.891], [10.154, 13.464, 13.346], [11.794, 12.683, 0.728], [5.552, 3.03, 4.008], [10.484, 13.649, 9.802], [2.619, 3.025, 2.386], [8.716, 0.733, 2.216], [12.04, 11.695, 9.256], [8.32, 12.88, 1.289], [11.953, 8.86, 13.926], [3.638, 11.175, 5.572], [9.971, 1.307, 0.147], [12.067, 0.697, 1.409], [10.278, 12.185, 2.707], [4.871, 11.67, 11.943], [2.315, 3.932, 5.811], [10.801, 0.13, 3.508], [5.765, 0.716, 11.414], [3.693, 11.066, 14.064], [6.687, 13.224, 12.8], [4.887, 2.318, 13.151], [2.499, 1.793, 4.546], [6.665, 5.834, 9.533], [11.905, 0.004, 11.756], [0.132, 3.257, 2.644]], "Se": [[10.898, 8.15, 11.839], [14.121, 5.702, 11.548], [4.045, 13.424, 4.9], [7.253, 0.392, 6.177], [11.235, 0.896, 8.161], [3.26, 14.228, 14.185], [13.949, 13.117, 9.063], [0.14, 12.134, 12.839], [2.938, 5.466, 14.272], [8.968, 4.092, 5.618], [0.464, 9.5, 7.046], [6.009, 12.559, 2.097], [9.884, 9.889, 0.335], [8.084, 6.68, 14.12], [0.132, 2.739, 13.365], [5.372, 9.017, 9.016], [7.276, 9.474, 12.034], [11.053, 2.27, 11.608], [6.236, 1.729, 0.695], [3.673, 7.22, 11.321], [2.049, 10.492, 10.426], [11.197, 4.603, 9.005], [4.95, 12.457, 8.393], [11.215, 4.878, 13.797], [7.748, 3.695, 9.323], [5.982, 4.376, 12.386], [11.739, 7.229, 6.627], [12.833, 3.69, 5.768], [14.048, 6.083, 0.973], [4.284, 1.605, 7.621], [5.982, 5.919, 7.19], [7.135, 6.706, 3.462], [0.833, 13.943, 2.408], [10.777, 7.001, 2.681], [0.93, 8.584, 13.567], [0.794, 12.803, 6.002], [8.702, 3.972, 1.99], [8.717, 7.19, 9.445], [4.496, 8.846, 0.271], [2.178, 14.374, 10.572], [2.869, 3.595, 10.784], [11.56, 11.592, 6.863], [0.327, 6.844, 4.328], [2.648, 10.686, 3.38], [0.356, 6.009, 8.007], [14.287, 2.456, 9.456], [5.974, 10.293, 5.421], [8.343, 10.752, 8.42], [13.306, 10.878, 3.738]], "Si": [[0.949, 12.466, 10.723], [7.487, 4.459, 3.881], [5.164, 14.054, 6.778], [0.316, 4.531, 4.672], [5.506, 13.952, 0.36], [13.604, 11.119, 5.996], [13.997, 7.488, 6.42], [11.998, 2.533, 9.566], [0.897, 12.13, 3.807], [13.487, 4.782, 13.545], [12.645, 5.269, 7.41], [9.049, 8.516, 13.113], [7.255, 4.033, 7.134], [8.754, 6.261, 1.902], [5.998, 2.339, 6.265], [0.625, 3.631, 11.297], [7.531, 9.088, 9.789], [6.189, 10.66, 7.643], [1.767, 10.503, 12.722], [3.884, 13.805, 11.967], [11.843, 6.695, 0.688], [3.847, 5.134, 12.189], [3.013, 7.614, 13.488]]}}, "run_times": ["melt and quench on a learned NEP in LAMMPS, and an anneal on PET-MAD-S 1.6, 6 runs (96 to 102 atoms): 1,223 to 1,539 s each on 4 vCPUs (AMD EPYC).", "r²SCAN+rVV10 relaxation in VASP, 6 runs (96 to 102 atoms): 349 to 1,909 s each on 16 vCPUs (AMD EPYC, Intel Xeon).", "r²SCAN response to a field in VASP, 4 runs (96 to 102 atoms): 1,019 to 3,028 s each on 16 vCPUs (AMD EPYC, Intel Xeon).", "r²SCAN+rVV10 force constants in VASP, 4 runs (96 to 102 atoms): 541 to 732 s each on 16 vCPUs (AMD EPYC).", "r²SCAN+rVV10 elastic constants in VASP, 6 runs (96 to 102 atoms): 704 to 1,163 s each on 16 vCPUs (AMD EPYC, Intel Xeon).", "HSE06 levels in VASP, 4 runs (96 to 102 atoms): 160 to 220 s each on 16 vCPUs (AMD EPYC, Intel Xeon).", "r²SCAN optical spectrum in VASP, 4 runs (96 to 102 atoms): 395 to 635 s each on 16 vCPUs (AMD EPYC, Intel Xeon)."]}